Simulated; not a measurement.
{"formula": "Ra2MnSi2O7", "space_group": "P-42_1m", "property": "electric field gradients and quadrupole couplings", "method": {"name": "r²SCAN+U (U = 1.7 eV on Mn)", "program": "dft", "known_error": "In our tests on 74 crystals, none a known magnet or with a U, 83 quadrupole couplings lay typically 10% from the measured ones, but small ones can be far off, and in four salts with nearly degenerate d orbitals Fe's Mössbauer splittings were mostly 1.6 to 3 times too large."}, "notes": ["The gradients are for atoms at rest. Vzz is the tensor's principal value of largest size. A coupling is the size of eQVzz/h, for the isotope's tabulated quadrupole moment Q (Stone, IAEA, INDC(NDS)-0833, 2021). A site's number counts its element's sites in the structure's order.", "We haven't compared a gradient at Ra with measurement, so the known error doesn't cover it.", "The gradients are those of the magnetic state, whose order, uneven filling of the orbitals or slight distortion can give a site a gradient or an asymmetry that the structure's symmetry forbids. Where it makes a site's atoms differ, the largest is given. An NQR line leaves out the hyperfine field of that order, which would split it.", "The values leave out spin–orbit coupling.", "The remaining notes are on the crystal's structure and ground state.", "Nearly all the compounds of Ra from which the hull is built are copies of like elements' compounds, so a missing competing phase is likelier than usual.", "In our tests on oxides of divalent Mn or Ni, the gap in r²SCAN with a U was mostly too narrow, by up to 1.8 eV.", "r²SCAN+U can choose the wrong magnetic order, or give one to a crystal that really has none."], "structure": {"cell": {"a": 8.446, "c": 5.523}, "sites": [["Ra", "4e", 0.1653, 0.6653, 0.4893], ["Mn", "2a", 0, 0, 0], ["Si", "4e", 0.366, 0.866, 0.0414], ["O", "2c", 0, 0.5, 0.8712], ["O", "4e", 0.3601, 0.8601, 0.751], ["O", "8f", 0.0761, 0.2026, 0.8262]], "relaxed_in": "r²SCAN+U (U = 1.7 eV on Mn)", "starting_structure": "a guess, made by putting other elements into another crystal's structure, with its cell estimated from like compounds, by learned potentials and a fit to DFT's volumes"}, "values": {"sites": {"Ra": {"Vzz_1e21_V_per_m2": 17.8, "asymmetry": 0.66}, "Mn": {"Vzz_1e21_V_per_m2": 6.82, "asymmetry": 0.0, "Vzz_axis": "along c", "isotope": "55Mn", "quadrupole_coupling_size_MHz": 54.4, "highest_NQR_line_MHz": 16.3}, "Si": {"Vzz_1e21_V_per_m2": 3.3, "asymmetry": 0.72}, "O1": {"Vzz_1e21_V_per_m2": 7.71, "asymmetry": 0.24, "isotope": "17O", "quadrupole_coupling_size_MHz": 4.77, "highest_NQR_line_MHz": 1.41}, "O2": {"Vzz_1e21_V_per_m2": 4.14, "asymmetry": 0.22, "isotope": "17O", "quadrupole_coupling_size_MHz": 2.56, "highest_NQR_line_MHz": 0.761}, "O3": {"Vzz_1e21_V_per_m2": 5.1, "asymmetry": 0.42, "isotope": "17O", "quadrupole_coupling_size_MHz": 3.16, "highest_NQR_line_MHz": 0.917}}}, "ground_state": {"method": "r²SCAN+U", "program": "dft", "energy_above_hull_meV_per_atom": 0, "magnetic_order": "antiferromagnetic"}, "notes_on_the_results": {"notes": ["By Löwdin's projections, Mn's d orbitals hold 5.22 electrons, and dxy + dx²−y² − (dxz + dyz)/2 − dz² is +0.05, with z along the axis of Vzz. These counts move charge from anions to cations, so they compare only between sites with like neighbours, and to about 0.03 electron. A positive imbalance makes Vzz more positive, but uneven p orbitals, which aren't counted, often outweigh it."]}, "run_times": {"this_property": ["r²SCAN+U single point with electric field gradients (24 atoms, 175 k-points, spin-polarised): 63 s on 16 vCPUs (Intel Xeon).", "r²SCAN+U single point (24 atoms, 175 k-points, spin-polarised): 1.8 min on 16 vCPUs (Intel Xeon).", "Together these used 45 vCPU-minutes."]}}